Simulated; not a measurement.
{"formula": "Ti3NbGe2C2", "space_group": "P3m1", "property": "relaxed structure and formation energy", "method": {"name": "r²SCAN", "program": "dft", "known_error": "On alloys and other crystals with few anions or none in our tests, it missed measured formation enthalpies by 0.05 eV per atom and volumes by 1.5% on average. Its competing phases and elements may have used one too. Put on one zero, their energies agreed within 0.13 meV per atom in nine of ten, but about one magnetic run in fifty ended in another state."}, "notes": ["A learned potential took the relaxation's first steps, and DFT finished it. No distortion of lower symmetry was looked for, except any that an order of spins or orbitals brings, so the crystal may be unstable against one.", "The hull is built from a list of measured and predicted phases of these elements, in the same method. Most of those were relaxed by a learned potential and then loosely by DFT, which in a few left the potential's cell as it was.", "In our tests the cohesive energies of 22 transition metals missed by 0.4 eV per atom on average, and a compound carries its elements' errors in proportion.", "The states at the Fermi level are averaged over about 0.1 eV.", "A label such as Ti1 counts that element's sites, in the structure's order.", "The formation energy is relative to ω-Ti (lower in r²SCAN than its usual form), bcc Nb, diamond Ge and graphite.", "Our list of phases has no other structure of this formula, so none was compared."], "structure": {"cell": {"a": 3.103, "c": 12.978}, "sites": [["Ti", "1a", 0, 0, 0], ["Ti", "1a", 0, 0, 0.3172], ["Ti", "1b", "1/3", "2/3", 0.4944], ["Nb", "1b", "1/3", "2/3", 0.8151], ["Ge", "1a", 0, 0, 0.6521], ["Ge", "1b", "1/3", "2/3", 0.1586], ["C", "1c", "2/3", "1/3", 0.4055], ["C", "1c", "2/3", "1/3", 0.9134]], "relaxed_in": "r²SCAN", "before_relaxation": {"source": "a calculated one, made by putting other elements into a structure from the Materials Project or the Crystallography Open Database and relaxing it with the learned potential PET-OMat", "space_group": "P3m1", "cell": {"a": 3.123, "c": 12.969}, "sites": [["Ti", "1a", 0, 0, 0], ["Ti", "1a", 0, 0, 0.3178], ["Ti", "1b", "1/3", "2/3", 0.4951], ["Nb", "1b", "1/3", "2/3", 0.8155], ["Ge", "1a", 0, 0, 0.6536], ["Ge", "1b", "1/3", "2/3", 0.1586], ["C", "1c", "2/3", "1/3", 0.4063], ["C", "1c", "2/3", "1/3", 0.9137]]}}, "values": {"formation_energy_eV_per_atom": -0.816, "energy_above_hull_meV_per_atom": 19, "cohesive_energy_eV_per_atom": 6.25, "band_gap_eV": 0.0, "states_at_fermi_level_per_eV_per_atom": 0.46, "unenhanced_sommerfeld_coefficient_mJ_per_K2_per_mol_of_atoms": 1.08, "density_g_per_cm3": 6.23, "volume_Å3_per_atom": 13.53, "magnetic_order": "none", "dimensions_of_bonding": 3, "is_polar": true, "nearest_neighbours_Å": {"Ti–C": 2.12, "Nb–C": 2.2, "Ti–Ge": 2.72}, "neighbours": {"Ti1": "3 C at 2.12 Å, 3 Ge at 2.73 Å, 3 Nb at 2.99 Å and 6 Ti at 3.10 Å", "Ti2 and Ti3": "3 C at 2.13 Å, 3 Ge at 2.72 to 2.73 Å and 9 Ti at 2.91 to 3.10 Å", "Nb": "3 C at 2.20 Å, 3 Ge at 2.77 Å, 3 Ti at 2.99 Å and 6 Nb at 3.10 Å", "Ge1": "3 Ti at 2.72 Å, 3 Nb at 2.77 Å and 6 Ge at 3.10 Å [anticuboctahedron]", "Ge2": "6 Ti at 2.73 Å and 6 Ge at 3.10 Å [anticuboctahedron]", "C1": "6 Ti at 2.13 Å [CTi₆ octahedron, angles 86 to 94°]", "C2": "3 Ti at 2.12 Å and 3 Nb at 2.20 Å [CTi₃Nb₃ octahedron, angles 88 to 94°]"}, "lowest_mixture_of_other_formulas": [{"formula": "Ti3GeC2", "space_group": "P6_3/mmc", "share_of_atoms": 0.462, "formation_energy_eV_per_atom": -0.951, "structure_is_from": "the Materials Project"}, {"formula": "Ti5Ge2C3", "space_group": "R-3m", "share_of_atoms": 0.288, "formation_energy_eV_per_atom": -0.928, "structure_is_from": "our own calculations"}, {"formula": "Nb10Ge6C", "space_group": "P-31m", "share_of_atoms": 0.164, "formation_energy_eV_per_atom": -0.607, "structure_is_from": "the Materials Project"}, {"formula": "NbGe2", "space_group": "P6_222", "share_of_atoms": 0.086, "formation_energy_eV_per_atom": -0.329, "structure_is_from": "the Materials Project"}], "energy_above_that_mixture_meV_per_atom": 19}, "notes_on_the_results": {"notes": ["Through its 3 C, Ti1 shares edges with 3 Nb, and corners with 6 Ti (Ti–C–Ti 94°) and 3 Nb. Through their 3 C, Ti2 and Ti3 each share edges with 3 Ti, and corners with 9 Ti (Ti–C–Ti 93 to 180°). Through its 3 C, Nb shares edges with 3 Ti, and corners with 3 Ti and 6 Nb (Nb–C–Nb 90°). That count leaves out Ge.", "No lower state came from starting with parallel or opposed spins."]}, "run_times": {"relaxation_and_ground_state": ["The learned potential PET-MAD, first guess at the structure, which DFT may not use (8 atoms): 12 s on 4 vCPUs (AMD EPYC).", "r²SCAN single point, 10 runs (8 atoms): from 9 s (363 k-points, light settings) to 19 s (363 k-points, spin-polarised, light settings) on 4 vCPUs (AMD EPYC), summing to 2.2 min.", "r²SCAN single point, 3 runs (16 atoms, spin-polarised, light settings): from 14 s (225 k-points) to 27 s (288 k-points) on 16 vCPUs (AMD EPYC), summing to 68 s.", "r²SCAN relaxation, 2 runs (8 atoms, 5 steps): 11 s (432 k-points) and 11 s (972 k-points) on 16 vCPUs.", "r²SCAN single point with band energies (8 atoms, 441 k-points, bands at 192 k-points): 28 s on 4 vCPUs (AMD EPYC).", "Together these used 36 vCPU-minutes."]}}